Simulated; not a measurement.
{"formula": "Rb2SrMnF6", "space_group": "Fm-3m", "property": "effective masses", "method": {"name": "r²SCAN+U without spin–orbit coupling or phonons, as the bare bands' conductivity masses, averaged over each edge's carriers at 300 K", "program": "The DFT code and BoltzTraP2 26.3.1"}, "notes": ["The distance to the next band is the least at one k-point, among the states within 0.1 eV of the edge.", "A density-of-states mass is that of one band with both spins which would hold as many carriers.", "The moments are held in their order, which a real crystal may have lost at 300 K. Another order, even of nearly the same energy, can halve or double a heavy mass.", "These masses can depend strongly on the U, and with the same U two codes differed by a quarter in one of our tests. Real carriers in such a crystal may hop as small polarons, which are left out.", "The remaining notes are on the crystal's structure and ground state.", "In our tests on five chlorides and bromides, the gap in r²SCAN with a U was up to 1.5 eV too narrow. We have tested no fluoride, whose gap may be several eV too narrow.", "r²SCAN+U can choose the wrong magnetic order, or give one to a crystal that really has none."], "caution": "Some of these results are doubtful; see the notes after them.", "structure": {"cell": {"a": 8.943}, "sites": [["Rb", "8c", 0.25, 0.25, 0.25], ["Sr", "4a", 0, 0, 0], ["Mn", "4b", 0.5, 0.5, 0.5], ["F", "24e", 0.2639, 0, 0]], "relaxed_in": "r²SCAN+U (U = 1.7 eV on Mn)", "starting_structure": "a calculated one from the Alexandria database"}, "values": {"electron_mass_mₑ": 0.5, "electron_density_of_states_mass_mₑ": 0.31, "effective_density_of_conduction_states_at_300_K_per_cm3": 4.4e+18, "conduction_bottom_at": "Γ", "distance_to_the_next_conduction_band_of_its_spin_eV": 2.67, "distance_to_the_conduction_bottom_of_the_other_spin_eV": 0.22, "hole_mass_mₑ": 4.3, "hole_density_of_states_mass_mₑ": 14, "effective_density_of_valence_states_at_300_K_per_cm3": 1.3e+21, "valence_top_at": "L", "distance_to_the_next_valence_band_of_its_spin_eV": 0.0, "distance_to_the_valence_top_of_the_other_spin_eV": "over 3"}, "ground_state": {"method": "r²SCAN+U", "program": "dft", "energy_above_hull_meV_per_atom": 43, "magnetic_order": "ferromagnetic", "kind_of_order_is_decided_in_this_method": false}, "notes_on_the_results": {"notes": ["Holes, whose edge lies at L: 4.30 mₑ in all directions. Their density-of-states mass, that of one band with both spins which would hold as many carriers as all their valleys do, is 13.8 mₑ. Two bands of one spin meet at the edge, to within 5 meV. The other spin's edge lies about 3.31 eV lower.", "The remaining notes are on the crystal's structure and ground state.", "The magnetic order is undecided, since the lowest states are too close to rank with confidence.", "The gap depends on the order: in r²SCAN+U and on the same k-points, another state, with opposed spins and no net moment, has a gap that is 0.21 eV wider."], "on_the_method": {"known_error": "We have no test on magnets or on bands as narrow as its holes', whose masses depend strongly on the functional and the U, and whose real carriers often hop as small polarons."}}, "run_times": {"this_property": ["r²SCAN+U single point with band energies, 2 runs (10 atoms, 6×6×6 k-mesh, spin-polarised): 12 s (bands at 1 k-point) and 18 s (bands at 20 k-points) on 4 vCPUs (Intel Xeon).", "r²SCAN+U single point with band energies, 4 runs (10 atoms, 6×6×6 k-mesh, spin-polarised): from 11 s (bands at 109 k-points) to 34 s (bands at 320 k-points) on 16 vCPUs (Intel Xeon), summing to 89 s.", "BoltzTraP2, band interpolation and Boltzmann transport (10 atoms, 4 bands, 213 irreducible k-points): 6 s on 4 vCPUs (AMD EPYC).", "Together these used 26 vCPU-minutes."]}}